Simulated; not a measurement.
{"formula": "Bi3MnSe6", "space_group": "P2_1/m", "property": "electric field gradients and quadrupole couplings", "method": {"name": "r²SCAN+rVV10", "program": "dft", "known_error": "In our tests on 74 crystals, none a known magnet or with a U, 83 quadrupole couplings lay typically 10% from the measured ones, but small ones can be far off, and in four salts with nearly degenerate d orbitals Fe's Mössbauer splittings were mostly 1.6 to 3 times too large."}, "notes": ["The gradients are for atoms at rest. Vzz is the tensor's principal value of largest size. A coupling is the size of eQVzz/h, for the isotope's tabulated quadrupole moment Q (Stone, IAEA, INDC(NDS)-0833, 2021, and for Bi arXiv:2503.19488). A site's number counts its element's sites in the structure's order. The gradients are calculated with harder PAW data than usual, which can change the gradients at elements other than Bi by about a tenth.", "Spin–orbit coupling is left out, which can move the gradients at and beside Bi. In our tests it moved some heavy elements' by next to nothing, and Bi's in Bi₂Se₃ by over half.", "The gradients are those of the magnetic state, whose order, uneven filling of the orbitals or slight distortion can give a site a gradient or an asymmetry that the structure's symmetry forbids. Where it makes a site's atoms differ, the largest is given. An NQR line leaves out the hyperfine field of that order, which would split it.", "The remaining notes are on the crystal's structure and ground state.", "Without a U, r²SCAN+rVV10 can turn an insulating sulfide or selenide with moments into a metal, as r²SCAN did GaV₄S₈ in our tests, though most such metals had no gap in HSE06 either.", "r²SCAN+rVV10 can give a metal moments that are too large, or that the real one lacks, and can choose the wrong order."], "values": {"sites": {"Bi1": {"Vzz_1e21_V_per_m2": 7.81, "asymmetry": 0.78, "Vzz_axis": "at 38° to its shortest bond (to Se)", "isotope": "209Bi", "quadrupole_coupling_size_MHz": 79.7, "highest_NQR_line_MHz": 12.6}, "Bi2": {"Vzz_1e21_V_per_m2": -13.9, "asymmetry": 0.42, "Vzz_axis": "at 28° to its shortest bond (to Se)", "isotope": "209Bi", "quadrupole_coupling_size_MHz": 142, "highest_NQR_line_MHz": 23.4}, "Bi3": {"Vzz_1e21_V_per_m2": 12.5, "asymmetry": 0.04, "Vzz_axis": "towards a neighbouring Se", "isotope": "209Bi", "quadrupole_coupling_size_MHz": 127, "highest_NQR_line_MHz": 21.2}, "Mn": {"Vzz_1e21_V_per_m2": -0.9, "asymmetry": 0.62, "isotope": "55Mn", "quadrupole_coupling_size_MHz": 7.21, "highest_NQR_line_MHz": 2.03}, "Se1": {"Vzz_1e21_V_per_m2": -3.73, "asymmetry": 0.25}, "Se2": {"Vzz_1e21_V_per_m2": 6.41, "asymmetry": 0.51}, "Se3": {"Vzz_1e21_V_per_m2": -14.1, "asymmetry": 0.14}, "Se4": {"Vzz_1e21_V_per_m2": -4.97, "asymmetry": 0.17}, "Se5": {"Vzz_1e21_V_per_m2": 16.9, "asymmetry": 0.32}, "Se6": {"Vzz_1e21_V_per_m2": -20.7, "asymmetry": 0.12}}}, "structure": {"cell": {"a": 10.058, "b": 4.02, "c": 13.907, "beta": 103.89}, "sites": [["Bi", "2e", 0.1162, 0.25, 0.1287], ["Bi", "2e", 0.3475, 0.25, 0.8945], ["Bi", "2e", 0.6473, 0.25, 0.4515], ["Mn", "2e", 0.0485, 0.25, 0.6229], ["Se", "2e", 0.121, 0.25, 0.4646], ["Se", "2e", 0.4508, 0.25, 0.1035], ["Se", "2e", 0.5311, 0.25, 0.6366], ["Se", "2e", 0.7927, 0.25, 0.2976], ["Se", "2e", 0.8438, 0.25, 0.035], ["Se", "2e", 0.8886, 0.25, 0.7367]], "relaxed_in": "r²SCAN+rVV10", "starting_structure": "a calculated one from the Alexandria database"}, "ground_state": {"method": "r²SCAN+rVV10", "program": "dft", "energy_above_hull_meV_per_atom": 64, "magnetic_order": "ferromagnetic"}, "notes_on_the_results": {"notes": ["By Löwdin's projections, Bi1's p orbital along the axis of Vzz holds 0.75 electrons, and the two across it 0.80 each on average; Bi2's p orbital along the axis of Vzz holds 0.81 electrons, and the two across it 0.75 each on average; Bi3's p orbital along the axis of Vzz holds 0.77 electrons, and the two across it 0.79 each on average. These counts move charge from anions to cations, so they compare only between sites with like neighbours, and to about 0.03 electron. In our tests an imbalance of under 0.2 electron followed the gradient poorly.", "At Mn, Se1, Se2, Se3, Se4, Se5 and Se6, a coarser mesh of k-points may change the gradient by up to a quarter, or by 0.04 × 10²¹ V/m² where it is small."]}, "run_times": {"this_property": ["r²SCAN+rVV10 single point with electric field gradients (20 atoms, 378 k-points, spin-polarised, 800 eV cutoff): 8.7 min on 32 vCPUs (AMD EPYC).", "r²SCAN+rVV10 single point with electric field gradients (20 atoms, 160 k-points, spin-polarised, 800 eV cutoff): 6.5 min on 16 vCPUs (AMD EPYC).", "r²SCAN+rVV10 single point (20 atoms, 192 k-points, spin-polarised): 3.5 min on 16 vCPUs (AMD EPYC).", "Together these used 7.3 vCPU-hours."]}}